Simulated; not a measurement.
{"title": "Selective deposition: binding and first reactions of toluidine [p-toluidine] on bare Mo(110)", "notation": "A star marks what is bound to the surface.", "series": [{"series": "Selective deposition: toluidine [p-toluidine] on each surface", "what_changes": "the surface"}, {"series": "Selective deposition: each inhibitor on bare Mo(110)", "what_changes": "the inhibitor"}], "method": {"slab": "The slab was cut from the bulk crystal, with 4 atomic layers. The lowest 2 are held at the bulk's places. For this record DFT relaxed all but the 32 held atoms of the slab's 64 (Mo₆₄), in a periodic cell of 10.89 by 10.89 Å at 109° (1.12 nm²) that is 27.5 Å high.", "dft": "Plane-wave PAW DFT, with a cutoff of 510 eV (around which the plane waves fade out), a 3×3 mesh of k-points centred on Γ, Gaussian smearing of 0.2 eV and a dipole correction. Each gas is one molecule in a box, at the same cutoff. Structures were converged on r²SCAN+rVV10's own forces, to 0.03 eV/Å unless a doubt says otherwise, by our optimiser, in which a learned potential only chooses the next point. Each energy is then a single point with a search for lower electronic states, magnetic ones included. The values in optB88-vdW, rev-vdW-DF2 and RPBE are such single points on r²SCAN+rVV10's structures, and not those methods' own minima or saddles. RPBE has no dispersion term, so can put a state that dispersion binds, as it does a large adsorbed molecule, far too high.", "search_for_poses": "Poses of the whole molecule were proposed by the learned potential PET-MAD-S 1.6.0 and another learned potential, from 240 starts and by brief heating. DFT relaxed 6 of the lowest. The bound state is the lowest that stayed whole, of those and of the reactions' own starts, and a lower one may exist.", "search_for_reactions": "The sorts of reaction were chosen by rule, from the molecule's groups and the face's sites. Each was searched with the potential PET-MAD (PET-MAD-S 1.6, learned from r²SCAN without spin), with D3(BJ) added, from many docked starts at a few sites of each kind and from the lowest poses, by climbing from half-made bonds and by driving them. DFT followed the likeliest paths of the likeliest sorts, going by their tops and by how firmly their products are held. A product is its own path's, and a lower one may lie at another site. A saddle has a negative curvature in DFT, and was followed down on both sides. No barrier was searched for between the gas, the bound state and a path's own start. A lower path, or another reaction altogether, may exist.", "warnings": "The optimiser's points go through the program's interface for dynamics, which can warn of a trajectory's energy whenever the search jumps to an unrelated structure. A real change of electronic state at a given structure shows against its single point, and is then listed as a doubt.", "states": "All of these are r²SCAN+rVV10's, unless a key names another method. An atom's number is its place in the cell, and a bonded neighbour is any atom within about 1.3 times the sum of the covalent radii, which at a saddle can be a mere contact. Energies count from the surface before the step, with any arriving gas far away. An imaginary wavenumber is from DFT's curvature along a direction that the optimiser's model gave, so its size is a lower limit. Where a molecule has no bound empty level, its LUMO is a state of its box. A d band's centre is taken from 10 eV below the Fermi level to 5 eV above. The dipole is the whole cell's, and is positive where its positive end is on top. Lists of vibrations hold the other atoms still, and so can give a smaller imaginary one. Positions are those of the molecule and the atoms that hold it, with the vacuum along +z."}, "known_errors": ["This method's transition states missed our check against measurements: r²SCAN+rVV10 put 18 of 19, mostly of small molecules on silicon and metals, lower against the gas than experiments do, and was off by 0.38 eV on average (76% of their mean size, or 3.7 decades in a rate at 250 °C), and rev-vdW-DF2 by 0.30 eV (59%). A second check judged r²SCAN+rVV10's mean errors by pass marks that we fixed beforehand. Its measurements are mostly of small molecules, and its desorptions mostly of weakly bound ones, near 200 K. The 55 free-energy barriers to desorption from metals were 22% off, mostly too high, which passes, but is no better than guessing one value for all (rev-vdW-DF2 was 30% off, mostly too low, and misses). Without Au and Ag r²SCAN+rVV10's error is 32%, which would miss. The 31 on bare oxides and graphite were 18% off, which passes (rev-vdW-DF2 was 29% off, and misses). The 20 prefactors of desorption were 1.5 decades off, mostly too high, which only just passes, but is no better than guessing one value for all. The 16 free-energy barriers to a first reaction on metals were 26% off, mostly too low, which misses (rev-vdW-DF2 was 26% off, mostly too low, and misses). The 14 free-energy barriers to a layer's decomposition on metals were 51% off, mostly too high, which misses, and is no better than guessing one value for all (rev-vdW-DF2 was 50% off, and misses). The worst was four times too high, in a perfect layer that left its fragments no free site, and 3 more layers gave no value. The 10 chances that a precursor reacts at a collision were 4.2 decades off, too high in 8, which misses, and is no better than guessing one value for all (rev-vdW-DF2 was 4.0 decades off, too high in 8, and misses). About half of those references are our estimates from the dose that saturates a face, whereas the calculation is for its best site. The 12 chances that H₂ or CH₄ reacts at a collision with a metal were 1.6 decades off, too high in 12, which passes (rev-vdW-DF2 was 1.0 decades off, too high in 10, and passes). The 43 full layers' densities were 27% off, which misses. On metals the outcome was right for 42 of 43 molecules that react on heating, and 18 of 27 that leave whole, which misses. Another 5 of its slowest cases hadn't ended. No rate was checked for a precursor of Mo, Ru or Hf, on a native oxide, or for any precursor on a layer.", "In r²SCAN+rVV10, 39 bound states moved by 0.02 eV on average (1% of the binding), and by 0.2 eV at most. The tops of 34 fastest reactions moved by 0.11 eV (11% of the barrier): four were lower by 0.1 to 0.5 eV, and three were higher, the worst by 0.8 and 1.2 eV. Once a slower reaction's top fell by 0.5 eV, which made it the fastest. Both searches share their potentials and their rules for sites, so they can miss the same path.", "Outside the rates, energies are electronic ones, extrapolated to no smearing, with no zero-point, thermal or entropy terms and no spin–orbit coupling. They hold for this slab and coverage, and the slab's size wasn't varied for this case.", "The face is one ideal slab, without steps, defects or impurities other than any that its description names, and it carries one such molecule in each cell.", "These are calculated steps on ideal slabs, and no forecast of whether or where a film grows, even where the methods agree. A rule that we built on such steps called 22 of 50 published cases of selective deposition rightly (44%), where always saying “no selectivity” gets 25."], "binding": {"value": {"quantity": "adsorption energy, which is negative where it binds. With its sign turned it's the barrier to desorption, if none lies in the way of adsorption", "eV": {"r²SCAN+rVV10": -3.55, "optB88-vdW": -3.02, "rev-vdW-DF2": -3.23, "RPBE": -1.17}, "agreement": "The slab's 3 methods with dispersion agree on the sign, and span 0.53 eV, or 15% of r²SCAN+rVV10's value. RPBE, without dispersion, has the same sign as r²SCAN+rVV10."}, "relaxed_poses_above_the_lowest_in_r²SCAN+rVV10_eV": "0.00, 0.00, 0.08, 0.44, 0.70, 0.80. These are the relaxations' own energies, before any search for a lower magnetic state.", "held_by": "10 bonds between its C and the face's Mo and 1 bond between its N and the face's Mo", "shortest_distances_Å": {"its C to the face's Mo": 2.19, "its N to the face's Mo": 2.3}, "its_most_stretched_bond": "C–C, by 6%", "states": {"the surface alone": {"bonded_neighbours_Å": {"Mo52": "10 Mo at 2.65 to 3.14", "Mo64": "10 Mo at 2.65 to 3.15"}, "bader_charges_e": {"Mo52": -0.07, "Mo64": -0.07}, "work_function_eV": 4.74, "d_band_centres_from_the_fermi_level_eV": {"Mo52": -0.34, "Mo64": -0.34}, "dipole_e_Å": 0.08}, "the free molecule": {"bonded_neighbours_Å": {"C68": "H77 1.09, C67 1.39, C69 1.40", "N70": "H78 1.01, H79 1.01, C69 1.39", "C71": "H80 1.09, C72 1.39, C69 1.40"}, "bader_charges_e": {"C68": -0.02, "N70": -1.15, "C71": -0.02}, "homo_lumo_gap_eV": {"r²SCAN+rVV10": 4.11}}, "the bound molecule": {"bonded_neighbours_Å": {"Mo52": "C68 2.20, C69 2.52, C67 2.54, 10 Mo at 2.70 to 3.17", "Mo64": "C71 2.19, C72 2.57, C69 2.69, 10 Mo at 2.70 to 3.20", "C68": "H77 1.08, C69 1.43, C67 1.47, Mo52 2.20", "N70": "H79 1.01, H78 1.01, C69 1.44, Mo49 2.30", "C71": "H80 1.09, C69 1.45, C72 1.46, Mo64 2.19"}, "bader_charges_e": {"Mo52": 0.28, "Mo64": 0.28, "C68": -0.19, "N70": -1.16, "C71": -0.2, "sum over the atoms from the gas": -1.03}, "work_function_eV": 3.5, "dipole_e_Å": 0.82}}, "vibrations": {"method": "r²SCAN+rVV10, harmonic, with imaginary wavenumbers written as negative", "moving_atoms": "C7H9N", "zero_point_energy_less_the_reactants_eV": -0.06, "wavenumbers_per_cm": [3547, 3453, 3131, 3125, 3090, 3069, 3015, 2954, 2883, 1610, 1473, 1455, 1442, 1405, 1400, 1379, 1317, 1289, 1251, 1178, 1136, 1102, 1074, 1030, 1027, 990, 945, 909, 885, 872, 765, 710, 694, 652, 598, 565, 521, 517, 493, 437, 412, 394, 324, 276, 259, 241, 236, 175, 129, 119, 93]}, "positions_Å": "Mo49 3.60 5.12 12.70; Mo51 5.51 -0.03 12.60; Mo52 4.54 2.55 12.63; Mo63 2.72 0.04 12.70; Mo64 1.76 2.58 12.69; C65 2.99 -0.95 15.74; C66 3.03 0.27 14.86; C67 4.33 0.90 14.56; C68 4.52 2.34 14.82; C69 3.36 3.16 14.77; N70 3.52 4.58 14.93; C71 2.02 2.60 14.87; C72 1.90 1.15 14.82; H73 3.77 -1.67 15.45; H74 3.16 -0.67 16.79; H75 2.03 -1.45 15.67; H76 5.20 0.29 14.85; H77 5.43 2.69 15.29; H78 4.38 4.82 15.40; H79 2.73 5.02 15.40; H80 1.26 3.17 15.39; H81 0.96 0.76 15.19"}, "reactions": [{"sort": "scission of one of its C–H bonds", "equation": "toluidine → C₇H₈N* + H*, by C–H scission", "reacting_bonds": {"where_the_path's_search_began": "at a C bonded to one C and three H, with the molecule's H brought to a Mo atom bonded to ten Mo, and its C to a Mo atom bonded to ten Mo", "bonds_to_break": ["C65–H73"], "pairs_that_the_search_drew_together": ["H73–Mo62", "C65–Mo63"]}, "outcome": "One saddle was found on the path. The product has a lower form, which a learned potential found and DFT relaxed, and the way to it wasn't calculated. The reaction energy is that form's.", "values": [{"quantity": "barrier, from the bound molecule to the highest saddle", "eV": {"r²SCAN+rVV10": 0.46, "optB88-vdW": 0.59, "rev-vdW-DF2": 0.51, "RPBE": 0.68}, "agreement": "The slab's 3 methods with dispersion span 0.13 eV, or 28% of r²SCAN+rVV10's value."}, {"quantity": "energy of the highest saddle, from the reactants apart", "eV": {"r²SCAN+rVV10": -3.1, "optB88-vdW": -2.43, "rev-vdW-DF2": -2.73, "RPBE": -0.49}, "agreement": "The slab's 3 methods with dispersion agree on the sign, and span 0.67 eV, or 22% of r²SCAN+rVV10's value. RPBE, without dispersion, has the same sign as r²SCAN+rVV10."}, {"quantity": "reaction energy with all the products on the surface, from the reactants apart", "eV": {"r²SCAN+rVV10": -4.35, "optB88-vdW": -3.61, "rev-vdW-DF2": -3.91, "RPBE": -1.63}, "agreement": "The slab's 3 methods with dispersion agree on the sign, and span 0.74 eV, or 17% of r²SCAN+rVV10's value. RPBE, without dispersion, has the same sign as r²SCAN+rVV10."}], "states": [{"state": "the path's start", "is": "a minimum", "energy_eV": -3.55, "lengths_Å": {"C65–H73": 1.09, "H73–Mo62": 3.63, "C65–Mo63": 3.21}, "bonded_neighbours_Å": {"Mo62": "10 Mo at 2.65 to 3.16", "Mo63": "C66 2.20, C72 2.54, C67 2.61, 10 Mo at 2.72 to 3.17", "C65": "H73 1.09, H74 1.10, H75 1.10, C66 1.51", "H73": "C65 1.09"}, "bader_charges_e": {"Mo62": -0.05, "Mo63": 0.31, "C65": 0.05, "H73": 0.0, "sum over the atoms from the gas": -1.04}, "work_function_eV": 3.5, "dipole_e_Å": 0.82, "other_bonds_since_the_reactants": "Mo49–N70, Mo51–C67, Mo52–C67, Mo52–C68, Mo52–C69, Mo63–C66, Mo63–C67, Mo63–C72 and 3 more formed"}, {"state": "the saddle", "is": "a saddle", "energy_eV": -3.1, "lengths_Å": {"C65–H73": 1.42, "H73–Mo62": 2.04, "C65–Mo63": 2.5}, "imaginary_wavenumber_per_cm": 727, "bonded_neighbours_Å": {"Mo62": "H73 2.04, 10 Mo at 2.64 to 3.18", "Mo63": "H73 2.00, C66 2.22, C65 2.50, C72 2.57, 10 Mo at 2.71 to 3.21", "C65": "H75 1.09, H74 1.09, C66 1.44, Mo63 2.50", "H73": "Mo63 2.00, Mo62 2.04"}, "bader_charges_e": {"Mo62": 0.03, "Mo63": 0.32, "C65": -0.13, "H73": -0.21, "sum over the atoms from the gas": -1.22}, "work_function_eV": 3.37, "dipole_e_Å": 0.9, "other_bonds_since_the_reactants": "Mo49–N70, Mo51–C67, Mo52–C67, Mo52–C68, Mo52–C69, Mo63–C66, Mo63–C72, Mo64–C71 and 1 more formed"}, {"state": "the path's end", "is": "a minimum", "energy_eV": -3.37, "lengths_Å": {"C65–H73": 2.11, "H73–Mo62": 1.97, "C65–Mo63": 2.46}, "bonded_neighbours_Å": {"Mo62": "H73 1.97, 10 Mo at 2.64 to 3.21", "Mo63": "H73 1.94, C66 2.28, C65 2.46, C72 2.53, 10 Mo at 2.72 to 3.22", "C65": "H75 1.08, H74 1.09, C66 1.41, Mo63 2.46", "H73": "Mo58 1.84, Mo63 1.94, Mo62 1.97"}, "bader_charges_e": {"Mo62": 0.14, "Mo63": 0.39, "C65": -0.21, "H73": -0.44, "sum over the atoms from the gas": -1.53}, "work_function_eV": 3.48, "dipole_e_Å": 0.83, "other_bonds_since_the_reactants": "Mo49–N70, Mo51–C67, Mo52–C67, Mo52–C68, Mo52–C69, Mo58–H73, Mo63–C66, Mo63–C72 and 3 more formed"}, {"state": "the settled product", "bonded_neighbours_Å": {"Mo62": "C65 2.50, 10 Mo at 2.66 to 3.18", "Mo63": "C66 2.18, C65 2.33, C72 2.51, C67 2.67, 10 Mo at 2.69 to 3.17", "C65": "H75 1.09, H74 1.10, C66 1.46, Mo63 2.33, Mo62 2.50", "H73": "Mo55 1.93, Mo59 2.03, Mo54 2.05"}, "bader_charges_e": {"Mo62": 0.11, "Mo63": 0.36, "C65": -0.34, "H73": -0.51}, "work_function_eV": 3.51, "dipole_e_Å": 0.81}], "vibrations_at_its_top": {"method": "r²SCAN+rVV10, harmonic, with imaginary wavenumbers written as negative", "moving_atoms": "C7H9N", "zero_point_energy_less_the_reactants_eV": -0.2, "wavenumbers_per_cm": [3549, 3454, 3140, 3139, 3137, 3126, 3053, 2920, 1609, 1458, 1434, 1421, 1408, 1369, 1340, 1310, 1262, 1213, 1172, 1136, 1103, 1091, 1030, 994, 979, 951, 899, 852, 839, 774, 723, 698, 682, 650, 623, 577, 558, 519, 491, 443, 423, 403, 330, 322, 287, 269, 253, 138, 129, 106, -729]}, "positions_Å": {"the saddle": "Mo49 -0.02 15.41 12.69; Mo51 1.90 10.27 12.59; Mo52 0.93 12.82 12.65; Mo62 0.05 7.68 12.59; Mo63 -0.97 10.28 12.74; Mo64 -1.88 12.88 12.70; C65 -0.65 9.25 15.00; C66 -0.51 10.68 14.88; C67 0.79 11.29 14.60; C68 0.95 12.71 14.85; C69 -0.23 13.52 14.77; N70 -0.09 14.94 14.92; C71 -1.57 12.96 14.89; C72 -1.68 11.51 14.88; H73 -1.23 8.64 13.86; H74 0.26 8.69 15.19; H75 -1.50 8.91 15.59; H76 1.66 10.67 14.89; H77 1.85 13.10 15.30; H78 0.78 15.20 15.38; H79 -0.88 15.38 15.38; H80 -2.32 13.53 15.43; H81 -2.60 11.09 15.26", "the settled product": "Mo49 -0.02 15.39 12.71; Mo51 1.91 10.26 12.58; Mo52 0.90 12.80 12.63; Mo54 -5.43 7.71 12.62; Mo55 4.52 10.28 12.61; Mo59 -3.66 10.28 12.60; Mo62 0.05 7.74 12.65; Mo63 -0.97 10.24 12.69; Mo64 -1.88 12.87 12.68; C65 -0.70 9.04 14.66; C66 -0.57 10.48 14.81; C67 0.72 11.13 14.55; C68 0.87 12.56 14.81; C69 -0.32 13.36 14.76; N70 -0.17 14.78 14.94; C71 -1.64 12.77 14.88; C72 -1.73 11.32 14.83; H73 -5.09 9.39 13.74; H74 0.21 8.47 14.94; H75 -1.59 8.62 15.12; H76 1.60 10.53 14.81; H77 1.76 12.94 15.31; H78 0.67 15.02 15.45; H79 -0.98 15.21 15.38; H80 -2.40 13.32 15.43; H81 -2.66 10.88 15.18"}}, {"sort": "scission of its N–H bond", "equation": "toluidine → C₇H₈N* + H*, by N–H scission", "reacting_bonds": {"where_the_path's_search_began": "over one Mo atom", "bonds_to_break": ["N70–H79"], "pairs_that_the_search_drew_together": ["H79–Mo52", "N70–Mo52"]}, "outcome": "One saddle was found on the path. The product has a lower form, which a learned potential found and DFT relaxed, and the way to it wasn't calculated. The reaction energy is that form's.", "values": [{"quantity": "barrier, from the bound molecule to the highest saddle", "eV": {"r²SCAN+rVV10": 0.89, "optB88-vdW": 0.9, "rev-vdW-DF2": 0.87, "RPBE": 0.85}, "agreement": "The slab's 3 methods with dispersion span 0.03 eV, or 3% of r²SCAN+rVV10's value."}, {"quantity": "energy of the highest saddle, from the reactants apart", "eV": {"r²SCAN+rVV10": -2.66, "optB88-vdW": -2.12, "rev-vdW-DF2": -2.36, "RPBE": -0.32}, "agreement": "The slab's 3 methods with dispersion agree on the sign, and span 0.54 eV, or 20% of r²SCAN+rVV10's value. RPBE, without dispersion, has the same sign as r²SCAN+rVV10."}, {"quantity": "reaction energy with all the products on the surface, from the reactants apart", "eV": {"r²SCAN+rVV10": -3.85, "optB88-vdW": -3.27, "rev-vdW-DF2": -3.45, "RPBE": -1.41}, "agreement": "The slab's 3 methods with dispersion agree on the sign, and span 0.58 eV, or 15% of r²SCAN+rVV10's value. RPBE, without dispersion, has the same sign as r²SCAN+rVV10."}], "states": [{"state": "the saddle", "is": "a saddle", "energy_eV": -2.66, "lengths_Å": {"N70–H79": 1.41, "H79–Mo52": 1.95, "N70–Mo52": 2.32}, "imaginary_wavenumber_per_cm": 1368, "bonded_neighbours_Å": {"Mo52": "H79 1.95, N70 2.32, C69 2.57, 10 Mo at 2.68 to 3.17", "N70": "H78 1.02, C69 1.37, Mo52 2.32", "H79": "Mo52 1.95"}, "bader_charges_e": {"Mo52": 0.26, "N70": -1.16, "H79": -0.01, "sum over the atoms from the gas": -1.25}, "work_function_eV": 3.93, "dipole_e_Å": 0.56, "other_bonds_since_the_reactants": "Mo51–C71, Mo51–C72, Mo52–C69, Mo55–C66, Mo55–C67, Mo55–C72, Mo56–C67 and Mo56–C68 formed"}, {"state": "the settled product", "bonded_neighbours_Å": {"Mo52": "N70 2.11, C69 2.51, 10 Mo at 2.70 to 3.20", "N70": "H78 1.02, C69 1.37, Mo52 2.11", "H79": "Mo59 1.92, Mo58 2.03, Mo63 2.05"}, "bader_charges_e": {"Mo52": 0.36, "N70": -1.18, "H79": -0.5}, "work_function_eV": 3.95, "dipole_e_Å": 0.54}]}], "rates": {"about": "Rates are by transition-state theory, from each named method's energies on r²SCAN+rVV10's structures, with a value for each temperature. The spread is the range of the methods' logarithms. rev-vdW-DF2 and optB88-vdW are close kin, so their agreement shows little. Gases are ideal, with their translation, rigid rotation, symmetry number and spin. Calculated vibrations are r²SCAN+rVV10's harmonic ones, of the whole molecule and of the surface's light atoms that it engages. A small imaginary one counts as real, and any under 50 cm⁻¹ is raised to that. Estimated vibrations come from a rule of ours, which turns a gas's rigid motions into soft vibrations and is fitted to calculated ones, so their prefactors are only typical ones. On 919 calculated states, most of them outside that fit, it misses the free energy's thermal part by 12% on average (about 13-fold in a rate at 280 °C), and by far more with bulky ligands, so it's shifted to match a like calculated state where there is one. Every site is taken to cover 0.2 nm², to match the calculated one, to ignore its neighbours and to trap each molecule that strikes it while it's empty. Desorption follows from that by detailed balance. “At once” marks a constant over kT/h, about 10¹³ s⁻¹, where this theory fails and no spread is given. A reaction's rate is how fast an unreacted site is converted for good, if that were its only reaction. A product can fall back until its by-product leaves, or until a further step uses it up, which is assumed to take a second. Only the time that a site spends unreacted is counted, so a rate can exceed that step's. An H atom that splits off an arriving molecule on a metal is assumed not to return. The rate includes the wait for a molecule, so it can't exceed the collisions, and methods that all reach that limit may still differ on the barrier. Tunnelling, other conformers and a weakly bound molecule's free gliding are left out, so the spread isn't the whole error. These are single steps on an ideal face, and not rates of growth.", "celsius": [150, 250, 350, 450], "gas_pressure_Pa": 10, "log10_collisions_with_a_site_per_second": [4.4, 4.3, 4.3, 4.3], "the_whole_molecule": {"vibrations": "calculated", "entropy_of_adsorption_J_per_mol_K_at_250_C_and_1_bar": -228, "desorption": {"log10_prefactor_per_second_at_250_C": 20.1, "arrhenius_activation_energy_eV_at_250_C": {"r²SCAN+rVV10": 3.57, "rev-vdW-DF2": 3.25, "optB88-vdW": 3.04}, "log10_rate_constant_per_second": {"r²SCAN+rVV10": [-22.5, -14.3, -8.8, -4.9], "rev-vdW-DF2": [-18.7, -11.2, -6.2, -2.7], "optB88-vdW": [-16.1, -9.2, -4.5, -1.2], "spread": [6.4, 5.1, 4.3, 3.7]}}, "log10_share_of_sites_taken_if_it_did_not_react": {"r²SCAN+rVV10": [0.0, 0.0, 0.0, 0.0], "rev-vdW-DF2": [0.0, 0.0, 0.0, 0.0], "optB88-vdW": [0.0, 0.0, 0.0, 0.0], "spread": [0.0, 0.0, 0.0, 0.0]}}, "reactions": [{"equation": "toluidine → C₇H₈N* + H*, by C–H scission", "vibrations": "calculated", "over_its_transition_state_from_the_bound_molecule": {"log10_prefactor_per_second_at_250_C": 12.6, "arrhenius_activation_energy_eV_at_250_C": {"r²SCAN+rVV10": 0.34, "rev-vdW-DF2": 0.38, "optB88-vdW": 0.47}, "log10_rate_constant_per_second": {"r²SCAN+rVV10": [8.6, 9.4, 9.9, 10.3], "rev-vdW-DF2": [8.0, 8.9, 9.5, 9.9], "optB88-vdW": [7.1, 8.1, 8.8, 9.4], "spread": [1.5, 1.3, 1.1, 0.9]}}, "log10_reverse_rate_constant_per_second": {"r²SCAN+rVV10": [-2.0, 0.9, 2.9, 4.3], "rev-vdW-DF2": [-1.2, 1.6, 3.4, 4.8], "optB88-vdW": [-1.2, 1.6, 3.5, 4.8], "spread": [0.8, 0.7, 0.6, 0.5]}, "log10_chance_that_a_colliding_molecule_reacts_before_it_leaves": {"r²SCAN+rVV10": [0.0, 0.0, 0.0, 0.0], "rev-vdW-DF2": [0.0, 0.0, 0.0, 0.0], "optB88-vdW": [0.0, 0.0, 0.0, 0.0], "spread": [0.0, 0.0, 0.0, 0.0]}, "log10_rate_per_site_per_second_if_it_were_the_only_reaction": {"r²SCAN+rVV10": [4.4, 4.3, 4.3, 4.3], "rev-vdW-DF2": [4.4, 4.3, 4.3, 4.3], "optB88-vdW": [4.4, 4.3, 4.3, 4.3], "spread": [0.0, 0.0, 0.0, 0.0]}}, {"equation": "toluidine → C₇H₈N* + H*, by N–H scission", "note": "By r²SCAN+rVV10 at 250 °C its H could return within a second, so its rate holds only if that H is carried off.", "vibrations": "calculated and estimated", "over_its_transition_state_from_the_bound_molecule": {"log10_prefactor_per_second_at_250_C": 12.6, "log10_rate_constant_per_second": {"r²SCAN+rVV10": [3.5, 5.2, 6.4, 7.3], "rev-vdW-DF2": [3.7, 5.4, 6.5, 7.4], "optB88-vdW": [3.4, 5.2, 6.4, 7.2], "spread": [0.3, 0.2, 0.1, 0.2]}}, "log10_rate_per_site_per_second_if_it_were_the_only_reaction": {"r²SCAN+rVV10": [3.4, 4.3, 4.3, 4.3], "rev-vdW-DF2": [3.6, 4.3, 4.3, 4.3], "optB88-vdW": [3.4, 4.3, 4.3, 4.3], "spread": [0.2, 0.0, 0.0, 0.0]}}]}, "run_times": ["placing of the adsorbate's starts, by geometry alone: 3 s on 4 vCPUs (AMD EPYC).", "relaxations with a learned potential, and not DFT, 2 runs (81 atoms): 1 to 31 s each on one shared H100.", "anneals by molecular dynamics, and relaxations with a learned potential, and not DFT, 3 runs (81 atoms): 42 to 61 s each on one shared H100.", "search for poses with the learned potential PET-MAD-S 1.6.0 and D3 (81 atoms): 782 s on 16 vCPUs (AMD EPYC).", "r²SCAN+rVV10 relaxation, with the learned potential PET-MAD choosing the steps, 9 runs (64 to 81 atoms): 118 to 629 s each on 16 vCPUs (AMD EPYC, Intel Xeon).", "r²SCAN+rVV10 single point, with a search for lower electronic states, 10 runs (64 to 81 atoms): 643 to 2,695 s each on 16 vCPUs (AMD EPYC, Intel Xeon).", "r²SCAN+rVV10 relaxation of a molecule in the DFT code, with the learned potential PET-MAD choosing the steps (17 atoms): 22 s on 8 vCPUs (AMD EPYC).", "r²SCAN+rVV10 single point of a molecule in the DFT code, with a search for lower electronic states (17 atoms): 60 s on 8 vCPUs (Intel Xeon).", "search for the step's paths with the learned potential PET-MAD and D3(BJ), 2 runs (81 atoms): 1,079 to 1,175 s each on 16 vCPUs (AMD EPYC).", "r²SCAN+rVV10 search for saddles and their ends in the DFT code, with the learned potential PET-MAD choosing the steps, 2 runs (81 atoms): 4,390 to 7,456 s each on 32 vCPUs (Intel Xeon).", "rev-vdW-DF2 single point, with a search for lower electronic states, 4 runs (64 to 81 atoms): 298 to 641 s each on 16 vCPUs (AMD EPYC, Intel Xeon).", "optB88-vdW single point, with a search for lower electronic states, 4 runs (64 to 81 atoms): 237 to 1,118 s each on 16 vCPUs (AMD EPYC, Intel Xeon).", "RPBE single point, with a search for lower electronic states, 4 runs (64 to 81 atoms): 231 to 998 s each on 16 vCPUs (AMD EPYC, Intel Xeon).", "rev-vdW-DF2 single point of a molecule in the DFT code, with a search for lower electronic states (17 atoms): 80 s on 8 vCPUs (Intel Xeon).", "optB88-vdW single point of a molecule in the DFT code, with a search for lower electronic states (17 atoms): 80 s on 8 vCPUs (Intel Xeon).", "RPBE single point of a molecule in the DFT code, with a search for lower electronic states (17 atoms): 42 s on 8 vCPUs (Intel Xeon).", "rev-vdW-DF2 single points on 3 structures in the DFT code, with a search for lower electronic states, 2 runs (81 atoms): 908 to 2,232 s each on 16 vCPUs (AMD EPYC, Intel Xeon).", "optB88-vdW single points on 3 structures in the DFT code, with a search for lower electronic states, 2 runs (81 atoms): 1,355 to 3,024 s each on 16 vCPUs (Intel Xeon).", "RPBE single points on 3 structures in the DFT code, with a search for lower electronic states, 2 runs (81 atoms): 1,357 to 3,486 s each on 16 vCPUs (Intel Xeon).", "r²SCAN+rVV10 force constants by finite differences in the DFT code, 6 runs (81 atoms): 2,889 to 10,414 s each on 16 vCPUs (AMD EPYC, Intel Xeon).", "r²SCAN+rVV10 force constants by finite differences in the DFT code (17 atoms): 1,597 s on 8 vCPUs (Intel Xeon)."]}